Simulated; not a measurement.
{"formula": "C3H10Br3HgN", "space_group": "P2_1/c", "property": "orbital make-up of the electronic states", "method": {"name": "r²SCAN+rVV10, with Löwdin's projections of the states", "program": "our DFT code", "known_error": "In our tests on 61 crystals, our DFT code and VASP agreed within 0.05 eV on a centre and 1 point on a share nine times in ten, but another choice of orbitals often changes a share by 10 to 60% of itself, and typically moves a centre by 0.1 eV, or by 0.3 for an early metal's d and 0.7 for a metal's p."}, "notes": ["Our DFT code projects the states on free atoms' orbitals, made orthogonal by Löwdin's method, and our own script averages over energy, so counts and shares are approximate.", "A shell's centre is the mean energy of the middle 80% of its filled states, over all its element's atoms, and its marks are the means around their 10% and 90% points. Its count includes its share of the bonds, so a formally empty shell has one too.", "Energies are from the valence-band top, and states are counted down to −12 eV, or −17 for Hg 5d. A shell may have gaps between its marks, so its centre is a mean and needn't be a level. Weight in a distant band can pull a mark far out, and the centre too.", "The shares of the highest filled and the lowest empty state are means over any states that are degenerate with them. Those within 0.3 eV can differ, since a flatter band nearby can outweigh that state.", "These states are calculated without spin–orbit coupling, which would split Br 4p and Hg 5d.", "The remaining notes are on the crystal's structure and ground state.", "In a crystal of molecules, the gap in r²SCAN+rVV10 was typically 35 to 45% narrower than by G₀W₀ in our tests."], "caution": "Some of these results are doubtful; see the notes after them.", "structure": {"cell": {"a": 8.563, "b": 14.456, "c": 7.96, "beta": 88.33}, "sites": [["N", "4e", 0.2325, 0.0462, 0.2325], ["H", "4e", 0.0702, 0.1125, 0.396], ["H", "4e", 0.1457, 0.1661, 0.1175], ["H", "4e", 0.1482, 0.0072, 0.1757], ["H", "4e", 0.1468, 0.0057, 0.472], ["H", "4e", 0.2654, 0.1072, 0.4684], ["H", "4e", 0.3056, 0.1122, 0.0075], ["H", "4e", 0.3382, 0.1759, 0.1956], ["H", "4e", 0.3554, 0.5704, 0.8181], ["H", "4e", 0.4075, 0.5331, 0.6105], ["H", "4e", 0.47, 0.0322, 0.2875], ["Hg", "4e", 0.2283, 0.7105, 0.382], ["C", "4e", 0.1738, 0.0696, 0.4052], ["C", "4e", 0.2574, 0.1315, 0.1303], ["C", "4e", 0.3773, 0.5106, 0.7378], ["Br", "4e", 0.0376, 0.676, 0.7382], ["Br", "4e", 0.175, 0.5383, 0.3304], ["Br", "4e", 0.4449, 0.7205, 0.0638]], "relaxed_in": "r²SCAN+rVV10", "starting_structure": "a calculated one from the Materials Project"}, "values": {"filled_shells": {"N 2p": {"electrons_per_atom": 2.9, "centre_eV": -6.76, "lower_mark_eV": -10.4, "upper_mark_eV": -3.9}, "H 1s": {"electrons_per_atom": 0.6, "centre_eV": -5.15, "lower_mark_eV": -9.8, "upper_mark_eV": -3.8}, "Hg 5d": {"electrons_per_atom": 10.0, "centre_eV": -5.37, "lower_mark_eV": -5.6, "upper_mark_eV": -3.9}, "C 2p": {"electrons_per_atom": 3.1, "centre_eV": -4.91, "lower_mark_eV": -7.5, "upper_mark_eV": -3.8}, "Br 4p": {"electrons_per_atom": 5.6, "centre_eV": -0.98, "lower_mark_eV": -3.2, "upper_mark_eV": -0.3}}, "shares_within_0.3_eV_of_the_valence_band_top_percent": {"Br 4p": 92, "Hg 5d": 6, "C 2p": 1, "the rest": 1}, "shares_within_0.3_eV_of_the_conduction_band_bottom_percent": {"Br 4p": 37, "H 1s": 2, "Hg 5d": 1, "C 2p": 1, "the rest": 59}, "shares_of_the_highest_filled_state_percent": {"Br 4p": 90, "Hg 5d": 7, "C 2p": 1, "the rest": 1}, "shares_of_the_lowest_empty_state_percent": {"Br 4p": 34, "H 1s": 4, "Hg 5d": 1, "the rest": 60}}, "ground_state": {"method": "r²SCAN+rVV10", "program": "our DFT code", "energy_above_hull_meV_per_atom": 70, "magnetic_order": "none"}, "notes_on_the_results": {"notes": ["What a shell has below the lowest energy that is counted, as in the 2s bands of N, O and F, is left out, so its count can be short. That limit may run through a band here, so the marks and centres of N 2p may depend on it.", "The rest of the states lies in shells that aren't named, such as most elements' outer s, or in no orbital, as between the atoms. At the conduction-band bottom it is so large that the named shells are a poor description. Most metals' empty p shells aren't projected on, so their neighbours' counts and shares take in part of that weight."]}, "run_times": {"this_property": ["Our DFT code, r²SCAN+rVV10 single point with density of states (72 atoms, 36 k-points, 196-point k-mesh for the density of states): 2.8 min on 16 vCPUs (AMD EPYC)."]}}